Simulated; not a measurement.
{"series": "Ions by the loss of H from SiHₙ(NHtBu), in the gas", "what_changes": "the number of H ligands, n", "about": "These values are gathered from the members' own records, and the series may have further members that aren't given here. A pair of members is compared in the methods that have both. The methods disagree on it if two put it in opposite orders, each by more than any stated margin, and it's otherwise too close to tell if one is within that margin. Signs are counted likewise. A percentage is null where the mean size is within the margin. Agreement between methods doesn't show that they're right.", "quantities": [{"quantity": "the threshold at 0 K of dissociative attachment, with the electron on what is lost, in eV", "methods_and_checks": ["A threshold is the least energy that an electron has to bring for the parts at rest, with no barrier or resonance calculated, and a negative one means that the step gives out energy. Single points in PySCF, in a triple-zeta basis with diffuse functions (quadruple zeta for CCSD(T)), on ωB97X-D3(BJ) structures, with a shared spin–orbit shift and, unless the value is vertical, zero-point energy. A member may never have been made. Each ion has the lowest form that any start reached. Other isomers weren't searched for, and may lie lower. Thresholds of attachment aren't checked against measurements."], "members": [{"member": "e⁻ + SiH(NHtBu) → Si(NHtBu) + H⁻", "ωB97M-V": 2.5, "PBE0-D3(BJ)": 2.47, "r²SCAN-D4": 2.39, "B2GP-PLYP-D3(BJ)": 2.62, "CCSD(T)": 2.5}, {"member": "e⁻ + SiH2(NHtBu) → SiH(NHtBu) + H⁻", "ωB97M-V": 1.26, "PBE0-D3(BJ)": 1.62, "r²SCAN-D4": 1.67, "B2GP-PLYP-D3(BJ)": 1.62, "CCSD(T)": 1.38}, {"member": "e⁻ + SiH3(NHtBu) → SiH2(NHtBu) + H⁻", "ωB97M-V": 3.09, "PBE0-D3(BJ)": 3.02, "r²SCAN-D4": 2.93, "B2GP-PLYP-D3(BJ)": 3.23, "CCSD(T)": 3.11}], "agreement": {"margin": 0.05, "all methods": {"on_each_member's_sign": {"agree": 3, "disagree": 0}, "on_each_pair's_order": {"agree": 3, "disagree": 0}}, "PBE0-D3(BJ) against ωB97M-V": {"on_each_member's_sign": {"agree": 3, "disagree": 0}, "on_each_pair's_order": {"agree": 3, "disagree": 0}, "mean_difference": 0.0867, "mean_absolute_difference_as_percent_of_the_mean_size": 6.7, "mean_absolute_difference_in_changes_between_members_as_percent_of_their_mean_size": 23.5}, "r²SCAN-D4 against ωB97M-V": {"on_each_member's_sign": {"agree": 3, "disagree": 0}, "on_each_pair's_order": {"agree": 3, "disagree": 0}, "mean_difference": 0.0467, "mean_absolute_difference_as_percent_of_the_mean_size": 9.9, "mean_absolute_difference_in_changes_between_members_as_percent_of_their_mean_size": 31.1}, "B2GP-PLYP-D3(BJ) against ωB97M-V": {"on_each_member's_sign": {"agree": 3, "disagree": 0}, "on_each_pair's_order": {"agree": 3, "disagree": 0}, "mean_difference": 0.207, "mean_absolute_difference_as_percent_of_the_mean_size": 9.1, "mean_absolute_difference_in_changes_between_members_as_percent_of_their_mean_size": 13.1}, "CCSD(T) against ωB97M-V": {"on_each_member's_sign": {"agree": 3, "disagree": 0}, "on_each_pair's_order": {"agree": 3, "disagree": 0}, "mean_difference": 0.0467, "mean_absolute_difference_as_percent_of_the_mean_size": 2.0, "mean_absolute_difference_in_changes_between_members_as_percent_of_their_mean_size": 6.6}}}, {"quantity": "the threshold at 0 K of dissociative ionisation, in eV", "methods_and_checks": ["A threshold is the least energy that an electron has to bring for the parts at rest, with no barrier or resonance calculated, and a negative one means that the step gives out energy. Single points in PySCF, in a triple-zeta basis with diffuse functions (quadruple zeta for CCSD(T)), on ωB97X-D3(BJ) structures, with a shared spin–orbit shift and, unless the value is vertical, zero-point energy. A member may never have been made. Each ion has the lowest form that any start reached. Other isomers weren't searched for, and may lie lower. The check that follows covers only the members that are marked as within it. On 16 measured thresholds of dissociative ionisation (of halomethanes, three hydrides and three carbonyls), ωB97M-V is off by a mean of 0.25 eV (2.1%), which passes the limit of 3% that was set beforehand, as do its trends."], "members": [{"member": "e⁻ + SiH(NHtBu) → Si(NHtBu)⁺ + H + 2 e⁻", "ωB97M-V": 9.31, "PBE0-D3(BJ)": 9.36, "r²SCAN-D4": 9.44, "B2GP-PLYP-D3(BJ)": 9.33, "CCSD(T)": 9.5}, {"member": "e⁻ + SiH2(NHtBu) → SiH(NHtBu)⁺ + H + 2 e⁻", "ωB97M-V": 9.99, "PBE0-D3(BJ)": 9.97, "r²SCAN-D4": 10.01, "B2GP-PLYP-D3(BJ)": 9.94, "CCSD(T)": 10.09}, {"member": "e⁻ + SiH3(NHtBu) → SiH2(NHtBu)⁺ + H + 2 e⁻", "ωB97M-V": 9.95, "PBE0-D3(BJ)": 9.89, "r²SCAN-D4": 9.94, "B2GP-PLYP-D3(BJ)": 9.86, "CCSD(T)": 10.01}], "agreement": {"margin": 0.05, "all methods": {"on_each_member's_sign": {"agree": 3, "disagree": 0}, "on_each_pair's_order": {"agree": 2, "disagree": 0, "too_close_to_tell": 1}}, "PBE0-D3(BJ) against ωB97M-V": {"on_each_member's_sign": {"agree": 3, "disagree": 0}, "on_each_pair's_order": {"agree": 2, "disagree": 0, "too_close_to_tell": 1}, "mean_difference": -0.01, "mean_absolute_difference_as_percent_of_the_mean_size": 0.4, "mean_absolute_difference_in_changes_between_members_as_percent_of_their_mean_size": 16.2}, "r²SCAN-D4 against ωB97M-V": {"on_each_member's_sign": {"agree": 3, "disagree": 0}, "on_each_pair's_order": {"agree": 2, "disagree": 0, "too_close_to_tell": 1}, "mean_difference": 0.0467, "mean_absolute_difference_as_percent_of_the_mean_size": 0.5, "mean_absolute_difference_in_changes_between_members_as_percent_of_their_mean_size": 20.6}, "B2GP-PLYP-D3(BJ) against ωB97M-V": {"on_each_member's_sign": {"agree": 3, "disagree": 0}, "on_each_pair's_order": {"agree": 2, "disagree": 0, "too_close_to_tell": 1}, "mean_difference": -0.04, "mean_absolute_difference_as_percent_of_the_mean_size": 0.5, "mean_absolute_difference_in_changes_between_members_as_percent_of_their_mean_size": 16.2}, "CCSD(T) against ωB97M-V": {"on_each_member's_sign": {"agree": 3, "disagree": 0}, "on_each_pair's_order": {"agree": 2, "disagree": 0, "too_close_to_tell": 1}, "mean_difference": 0.117, "mean_absolute_difference_as_percent_of_the_mean_size": 1.2, "mean_absolute_difference_in_changes_between_members_as_percent_of_their_mean_size": 19.1}}}, {"quantity": "the threshold at 0 K of dissociative attachment, with the electron on what remains, in eV", "methods_and_checks": ["A threshold is the least energy that an electron has to bring for the parts at rest, with no barrier or resonance calculated, and a negative one means that the step gives out energy. Single points in PySCF, in a triple-zeta basis with diffuse functions (quadruple zeta for CCSD(T)), on ωB97X-D3(BJ) structures, with a shared spin–orbit shift and, unless the value is vertical, zero-point energy. A member may never have been made. Each ion has the lowest form that any start reached. Other isomers weren't searched for, and may lie lower. Thresholds of attachment aren't checked against measurements."], "members": [{"member": "e⁻ + SiH(NHtBu) → Si(NHtBu)⁻ + H", "note": "The singlet of Si(NHtBu)⁻ lies too close to its triplet to be sure of its spin.", "ωB97M-V": 3.28, "PBE0-D3(BJ)": 2.9, "r²SCAN-D4": 2.85, "B2GP-PLYP-D3(BJ)": 3.13, "CCSD(T)": 3.14}, {"member": "e⁻ + SiH2(NHtBu) → SiH(NHtBu)⁻ + H", "ωB97M-V": 2.11, "PBE0-D3(BJ)": 2.1, "r²SCAN-D4": 2.14, "B2GP-PLYP-D3(BJ)": 2.19, "CCSD(T)": 2.11}, {"member": "e⁻ + SiH3(NHtBu) → SiH2(NHtBu)⁻ + H", "ωB97M-V": 2.68, "PBE0-D3(BJ)": 2.62, "r²SCAN-D4": 2.66, "B2GP-PLYP-D3(BJ)": 2.76, "CCSD(T)": 2.7}], "agreement": {"margin": 0.05, "all methods": {"on_each_member's_sign": {"agree": 3, "disagree": 0}, "on_each_pair's_order": {"agree": 3, "disagree": 0}}, "PBE0-D3(BJ) against ωB97M-V": {"on_each_member's_sign": {"agree": 3, "disagree": 0}, "on_each_pair's_order": {"agree": 3, "disagree": 0}, "mean_difference": -0.15, "mean_absolute_difference_as_percent_of_the_mean_size": 5.6, "mean_absolute_difference_in_changes_between_members_as_percent_of_their_mean_size": 31.6}, "r²SCAN-D4 against ωB97M-V": {"on_each_member's_sign": {"agree": 3, "disagree": 0}, "on_each_pair's_order": {"agree": 3, "disagree": 0}, "mean_difference": -0.14, "mean_absolute_difference_as_percent_of_the_mean_size": 5.9, "mean_absolute_difference_in_changes_between_members_as_percent_of_their_mean_size": 39.3}, "B2GP-PLYP-D3(BJ) against ωB97M-V": {"on_each_member's_sign": {"agree": 3, "disagree": 0}, "on_each_pair's_order": {"agree": 3, "disagree": 0}, "mean_difference": 0.00333, "mean_absolute_difference_as_percent_of_the_mean_size": 3.8, "mean_absolute_difference_in_changes_between_members_as_percent_of_their_mean_size": 19.7}, "CCSD(T) against ωB97M-V": {"on_each_member's_sign": {"agree": 3, "disagree": 0}, "on_each_pair's_order": {"agree": 3, "disagree": 0}, "mean_difference": -0.04, "mean_absolute_difference_as_percent_of_the_mean_size": 2.0, "mean_absolute_difference_in_changes_between_members_as_percent_of_their_mean_size": 13.7}}}]}